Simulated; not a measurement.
{"formula": "CaZn3O4", "space_group": "Cm", "property": "large polarons", "method": {"name": "r²SCAN, by Fröhlich's model and Feynman's solution of it, from the band masses, the Born charges and the vibrations at Γ", "program": "dft", "known_error": "In our tests on six simple semiconductors and halides, the electrons' coupling lay within 20% of the value that follows from measurements in five (listed by Devreese, arXiv:cond-mat/0004497) and was half of it in CuCl (whose measured phonon we took from memory), and holes, edges of d or f bands and compounds of Pb, Bi or Po weren't tested."}, "notes": ["Masses are in electron masses, at the polar phonons' energy from each band edge, and α is the Fröhlich coupling. The model leaves out short-range forces, which can trap a carrier whatever its α.", "The remaining notes are on the crystal's structure and ground state.", "The gap of an oxide of Zn, Cd, In or tetravalent Sn in r²SCAN is often half the real one."], "caution": "The crystal's structure or ground state is in some doubt; see the notes after the results.", "structure": {"cell": {"a": 12.103, "b": 3.374, "c": 5.784, "beta": 117.89}, "sites": [["Ca", "2a", 0, 0, 0], ["Zn", "2a", 0.2402, 0, 0.8913], ["Zn", "2a", 0.5006, 0, 0.4877], ["Zn", "2a", 0.7557, 0, 0.4133], ["O", "2a", 0.0552, 0, 0.6887], ["O", "2a", 0.3087, 0, 0.2922], ["O", "2a", 0.5742, 0, 0.2545], ["O", "2a", 0.7935, 0, 0.7895]], "relaxed_in": "r²SCAN", "starting_structure": "a calculated one from the Alexandria database"}, "values": {"electron_frohlich_coupling": 1.03, "electron_polaron_binding_meV": 69, "electron_polaron_mass_m_e": 0.32, "hole_frohlich_coupling": 3.59, "hole_polaron_binding_meV": 249, "hole_polaron_mass_m_e": null, "mean_longitudinal_polar_phonon_meV": 66}, "ground_state": {"method": "r²SCAN", "program": "dft", "energy_above_hull_meV_per_atom": 100, "magnetic_order": "none"}, "notes_on_the_results": {"notes": ["ε∞ is 4.01 and ε₀ is 9.11, and 1/ε∞ − 1/ε₀, as a mean over directions, is 0.140. The longitudinal polar modes that screen most lie between 51 and 73 meV.", "Electrons, at Γ: the conductivity mass is 0.27, and α uses ⟨√m⟩² = 0.26. Summed over the polar modes, α is 1.03, and with a mean phonon of 66 meV the length √(ħ/2mω) is 14.8 Å. The polaron is bound by 69.1 meV, and its mass is 0.32.", "Holes, at Γ: the conductivity mass is 3.6, and α uses ⟨√m⟩² = 3.1, over 2 bands. Summed over the polar modes, α is 3.59, and with a mean phonon of 66 meV the length √(ħ/2mω) is 4.3 Å. The polaron is bound by 249 meV, and its mass is 9.3. With the band's anisotropy, the coupling adds to the polaron's mass, to first order, as α = 4.15 would in a round band. The bands' mixing, which is left out, would make the polaron heavier. By direction and band, the masses run from about 1.1 to 22 or more, so one mass stands for them only roughly. So heavy a carrier, with so short a length, may really be a small polaron, which this model doesn't describe. Many carriers would lie further from the edge than the band was followed, so the conductivity mass and the polaron's mass are rough. The band is no ellipsoid, and by a rough estimate its warping could change the polaron's mass by over a fifth. So the polaron's mass counts as no value. By another interpolation of the bands, summed over the whole zone with any other valleys, the conductivity mass is about 3.2 instead.", "Each band within 0.12 eV of an edge is calculated out to 0.4 Å⁻¹ from it, and interpolated smoothly between the calculated directions. The conductivity mass is from the carriers' mean squared speed in those bands, by Boltzmann's weights. Their kT is set to two fifths of the phonons' energy, so that a parabolic band's current would be carried at that energy.", "For the coupling and the range of masses, a band is taken as a parabola in each direction, which understates α and the polaron's mass where it flattens further out. Where it doesn't reach the phonons' energy, the parabola is fitted where it comes nearest to that, and is rough. In the coupling, a split-off band counts by its Boltzmann factor at 300 K, or is left out if it's over 0.04 eV away and flat in some direction. A polaron's mass is the conductivity mass times the factor that Feynman's whole solution gives for the ellipsoid that best fits its band.", "The remaining notes are on the crystal's structure and ground state.", "Learned potentials relaxed some other structures of this formula and put them higher, and DFT didn't calculate them, so one may still be lower."]}, "run_times": {"this_property": ["r²SCAN DFPT Γ-point phonons, permittivity and Born charges with their ground state (8 atoms, 135 k-points, further k-points of its own for the field's response): 37 s on 16 vCPUs (AMD EPYC).", "r²SCAN single point with band energies, 8 runs (8 atoms, 96 k-points): from 7 s (bands at 11 k-points) to 19 s (bands at 105 k-points) on 4 vCPUs, summing to 83 s.", "Together these used 15 vCPU-minutes."]}}